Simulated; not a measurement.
{"formula": "YCu2F8", "space_group": "I422", "property": "magnetic ordering temperature, exchange couplings and magnons", "method": {"name": "r²SCAN linear response, with a classical Monte Carlo", "program": "The DFT code and UppASD 6.0.2", "known_error": "Our tests had too few crystals with such spins to give its error, but a weak ferromagnet's temperature can be over ten times too high."}, "notes": ["These values belong to the calculated collinear order, which may well not be the real one, and another order would have others.", "The spins are turned slightly, with all the electrons free to relax, and the energy is mapped on E = −Σ J e·e over pairs of unit vectors, so a positive J favours parallel spins.", "The response is on a k-mesh of 600 points, with 122 empty bands and a smearing of 0.1 eV.", "The Curie–Weiss temperature is much rougher than an ordering temperature, and can have the wrong sign where couplings compete.", "The remaining notes are on the crystal's structure and ground state.", "Without a U, r²SCAN can turn an insulating oxide or halide with moments into a metal.", "r²SCAN can give a metal moments that are too large, or that the real one lacks, and can choose the wrong order."], "caution": "Some of these results are doubtful; see the notes after them.", "structure": {"cell": {"a": 5.345, "c": 10.095}, "sites": [["Y", "2a", 0, 0, 0], ["Cu", "4d", 0, 0.5, 0.25], ["F", "16k", 0.1596, 0.3146, 0.8749]], "relaxed_in": "r²SCAN", "starting_structure": "a calculated one from the Alexandria database"}, "values": {"curie_temperature_K": null}, "ground_state": {"method": "r²SCAN", "program": "dft", "energy_above_hull_meV_per_atom": 93, "magnetic_order": "ferromagnetic", "kind_of_order_is_decided_in_this_method": false}, "notes_on_the_results": {"notes": ["This response gave KCuF₃ over four times its measured temperature, so for a fluoride with spins on Cu none of the figures below is given as a value.", "An oxide or a halide without a gap is often a false metal, whose couplings can be far from the real crystal's.", "In this calculation it is a metal. Its spins are Cu 0.50 μB, with what they induce around them.", "The chief couplings in meV, each with the first atom's number of such neighbours: Cu–Cu −0.02 (4 at 3.78 Å), +0.61 (2 at 5.05 Å), +0.05 (4 at 5.34 Å), +2.62 (4 at 6.31 Å), +0.42 (4 at 6.31 Å).", "All of one atom's couplings add up to: Cu +13.3 meV. The model fades them out between 7 and 14 Å, and each sum is of the faded ones, though the chief couplings are given whole.", "In the model this order is stable against every small turn, so no spiral, canting or other order lies lower.", "In a classical Monte Carlo (UppASD) it orders at 39 K, against 51 K in mean field. Moments this small change their size as they turn, which the model leaves out, so the temperatures may be wrong by a factor of two or more. The Curie–Weiss temperature is +51 K.", "Magnons, by UppASD's linear spin-wave theory without anisotropy: their band is 107 meV wide, and the stiffness D of ħω = Dq² is 267 meV Å², the geometric mean of three principal values that run from 170 to 660. That is an exchange stiffness A of 0.74 pJ/m. The higher magnons would be broadened by the electrons' spin flips. The model holds these small moments at a fixed size, so its magnons may be far off.", "The remaining notes are on the crystal's structure and ground state.", "The magnetic order is undecided, since the lowest states are too close to rank with confidence.", "The ground state's Fermi level lies about 0.3 eV above a gap of about 0.4 eV, with 1 electron between them for every 11 atoms, and about 0.2 eV below a gap of about 0.9 eV, with 1 hole between them for every 11 atoms."]}, "run_times": {"this_property": ["r²SCAN single point (11 atoms, 5×5×5 k-mesh, spin-polarised, light settings): 11 s on 4 vCPUs (AMD EPYC).", "r²SCAN single point with exchange couplings (11 atoms, 600 k-points, spin-polarised): 12 min on 16 vCPUs (AMD EPYC).", "UppASD, classical Heisenberg Monte Carlo temperature scan with the model's ground state and spin waves (2 spins and 160 couplings per cell, supercells of some thousands of spins): 16 s on 16 vCPUs (Intel Xeon).", "Together these used 3.3 vCPU-hours."]}}